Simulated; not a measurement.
{"formula": "Ca3BN3", "space_group": "P4/mmm", "property": "vacancy", "of": {"defect": "Ca vacancy", "site": ["Ca", "2h", 0.5, 0.5, 0.2771], "charge": 0}, "method": {"name": "r²SCAN supercell, relaxed in a fixed cell", "program": "dft", "known_error": "In 25 pure metals the vacancy's energy was 0.3 eV from the measured one on average and up to 1.1 eV off, and five vacancies other than O's in compounds with a gap were 0.2 to 1.1 eV too low; no alloy or metallic compound was checked, and of magnetic compounds only two oxides, whose O vacancies were 0.3 and 0.9 eV too high."}, "notes": ["It is in a supercell of 70 atoms that repeats every 11.2 Å.", "In the compound the chemical potential of Ca is at most its element's, and wherever it is lower, the vacancy costs less by as much.", "Only the neutral defect was calculated, though in a crystal with a gap a charged one may cost less.", "An element's sites are numbered in the order in which the structure lists them."], "caution": "Some of these results are doubtful; see the notes after them.", "values": {"formation_energy_with_its_atom_put_in_its_element_eV": 3.2, "the_same_with_no_atom_moved_eV": 4.44, "element_as": "fcc Ca (space group Fm-3m)", "change_of_net_moment_muB": null}, "structure": {"cell": {"a": 3.548, "c": 8.108}, "sites": [["Ca", "1a", 0, 0, 0], ["Ca", "2h", 0.5, 0.5, 0.2771], ["B", "1b", 0, 0, 0.5], ["N", "1c", 0.5, 0.5, 0], ["N", "2g", 0, 0, 0.334]], "relaxed_in": "r²SCAN", "starting_structure": "a measured one from the Crystallography Open Database"}, "ground_state": {"method": "r²SCAN", "program": "dft", "energy_above_hull_meV_per_atom": 0, "magnetic_order": "none"}, "notes_on_the_results": {"notes": ["Of the sites that DFT relaxed, the cheapest is Ca2. In the unrelaxed cell, electrons or holes crowd the bands, for which our own rough estimate has taken 0.97 eV off. Without such corrections, relaxing gains 1.41 eV.", "Relaxing moves the nearest atoms: 5 N by 0.22 Å outwards on average.", "It has no moment. A state with 1.0 μB lies 0.04 eV lower in this cell. It was set aside, since it lies higher once each has its estimated correction for band filling. That estimate is rough for such a vacancy, so its moment is unsure. The crystal's gap in r²SCAN is 0.88 eV, and the vacancy leaves 2.0 holes in the valence band or near it. Electrons or holes crowd the band of so small a cell, and an estimate of that, 0.81 eV, has been taken off the energy. Even so, the vacancy's energy can lie 0.5 eV from a lone one's.", "Many real oxides, nitrides and halides trap a hole on one or two anions beside a cation's vacancy, and a functional without exact exchange tends to spread it. So such a vacancy's empty levels may lie much deeper in the gap, and nothing here shows that it is a shallow acceptor.", "A learned potential (PET-OMat) gave DFT its first guess, and found no other low minimum by pushing the atoms around this vacancy. Two further starting structures for DFT, on one of the sites, had a new bond between two of the vacancy's anions. Those gave no clearly lower form. Also relaxed: Ca2 from a starting structure with bonded anions, 3.40 eV higher (its largest move is N's 2.83 Å and its shortest new contact is N–N at 1.41 Å). A further site was relaxed only with that potential, which puts Ca1 higher, though it can misrank them.", "The remaining notes are on the crystal's structure and ground state.", "At its size, the gap in r²SCAN is typically 20 to 40% too narrow, by our tests, and can be under half the real one."]}, "run_times": {"this_property": ["The learned potential PET-OMat, relaxations of a supercell with a vacancy (69 atoms, 2 defect positions): 51 s on 16 vCPUs (AMD EPYC).", "r²SCAN relaxation in a fixed cell, 6 runs (2×2×2 k-mesh): from 17 s (70 atoms, 5 steps) to 52 s (69 atoms, spin-polarised, 3 steps) on 16 vCPUs (AMD EPYC), summing to 3.4 min.", "r²SCAN single point, 7 runs (69 atoms): from 22 s (2×2×2 k-mesh, spin-polarised) to 54 s (4×4×4 k-mesh) on 16 vCPUs (AMD EPYC), summing to 4.2 min.", "r²SCAN single point (69 atoms, 2×2×2 k-mesh): 38 s on 4 vCPUs (AMD EPYC).", "r²SCAN single point, 2 runs (7 atoms): 3 s (80 k-points) and 6 s (640 k-points) on 4 vCPUs.", "Together these used 2.3 vCPU-hours.", "Its runs, timed or not, include those on the perfect crystal, but not any shared ones behind its element's energy."]}}